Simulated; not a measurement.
{"formula": "Mg2Ga2Se5", "space_group": "P-3m1", "property": "lattice thermal conductivity", "of": {"temperature_K": 300}, "method": {"name": "the phonons' Boltzmann equation with three-phonon, four-phonon and isotope scattering, and wave-like tunnelling between branches, on forces from r²SCAN+rVV10", "program": "The DFT code, phono3py 4.13 and FourPhonon 1.3, with our own scripts for the force constants", "known_error": "In our test of r²SCAN+rVV10 near 300 K on 14 crystals of layers or chains, and none of molecules, it was typically a factor of 1.4 from the measured value, and mostly too high."}, "notes": ["The crystal is taken as perfectly ordered, and any mixing of its elements on one kind of site, as in a solid solution, would usually lower the conductivity, and greatly if their masses differ widely.", "The conductivity is a mean over directions, for the perfect lattice as it is at 0 K, whether or not that survives to this temperature.", "The force constants were fitted to the forces in 100 randomly displaced supercells, with Born charges found by perturbation theory with r²SCAN.", "Across weak bonds the value is the least sure: in three layered crystals, other random supercells moved it by 11 to 24%, and the ratio of the best direction to the worst by up to 37%.", "The strongest bonds set the cubic forces' share, which says little of a loosely held atom.", "The carriers' medians are weighted by the heat that each mode carries, and that of the free path needn't be the product of the other two. These medians follow whichever modes still carry the heat, so more scattering can raise them.", "The carriers' speed along a direction is only its part that way, and the figures that name no direction are of the mean.", "Branches are counted from the lowest at each wavevector.", "The phonons' mesh has 867 wavevectors, and a listed mode's share of the heat is that of all its equivalent wavevectors together. The modes nearest Γ also stand for the longer waves that the mesh misses, so their shares, and those of the lowest frequencies, depend on the mesh.", "Tunnelling between branches is in the conductivity, and is left out of the shares of the heat and of the medians.", "An element's sites are numbered in the order in which the structure lists them.", "Wavevectors q are in the reciprocal axes of the conventional cell."], "caution": "The crystal's structure or ground state is in some doubt; see the notes after the results.", "values": {"conductivity_W_per_m_K": 5.3, "conductivity_by_axis_W_per_m_K": {"a": 7.5, "b": 7.5, "c": 0.99}, "isotopically_pure_conductivity_W_per_m_K": 5.4, "conductivity_in_100_nm_grains_W_per_m_K": 3.5, "conductivity_by_axis_within_one_100_nm_grain_W_per_m_K": {"a": 5.1, "b": 5.1, "c": 0.53}, "frequency_below_which_heat_is_carried_in_100_nm_grains_cm-1": {"50%": 68, "90%": 109}, "percent_of_heat_by_the_lowest_three_branches_in_100_nm_grains": 40, "lattice_thermal_diffusivity_mm2_per_s": 3.2, "isochoric_heat_capacity_MJ_per_m3_K": 1.68, "heat_carriers": {"median_free_path_nm": 31, "median_speed_km_per_s": 2.1, "median_lifetime_ps": 15, "percent_of_heat_capacity_that_carries_half_the_heat": 2.3}, "heat_carriers_along_the_best_direction": {"median_speed_km_per_s": 1.7, "median_lifetime_ps": 14, "percent_of_heat_capacity_that_carries_half_the_heat": 1.7}, "heat_carriers_along_the_worst_direction": {"median_speed_km_per_s": 1.3, "median_lifetime_ps": 53, "percent_of_heat_capacity_that_carries_half_the_heat": 0.08}, "frequency_below_which_heat_is_carried_cm-1": {"50%": 55, "90%": 100}, "percent_of_heat_by_frequency_cm-1": {"0 to 20": 9, "20 to 40": 23, "40 to 60": 24, "60 to 80": 18, "80 to 100": 15, "100 to 120": 5, "over 120": 5}, "percent_of_heat_by_branch": {"1": 15, "2": 17, "3": 19, "4": 12, "5": 8, "6": 7, "7 to 27": 22}, "modes_that_carry_the_most_heat": [{"branch": 3, "at": "q = (1/17, 0, 0)", "equivalent_wavevectors": 6, "frequency_cm-1": 27, "speed_km_per_s": 4.5, "lifetime_ps": 67, "percent_of_heat": 5.8}, {"branch": 3, "at": "q = (1/17, 0, 1/3)", "equivalent_wavevectors": 6, "frequency_cm-1": 30, "speed_km_per_s": 3.5, "lifetime_ps": 51, "percent_of_heat": 3.1}, {"branch": 1, "at": "q = (1/17, 0, 0)", "equivalent_wavevectors": 6, "frequency_cm-1": 11, "speed_km_per_s": 2.1, "lifetime_ps": 140, "percent_of_heat": 3.0}, {"branch": 2, "at": "q = (1/17, 0, 0)", "equivalent_wavevectors": 6, "frequency_cm-1": 15, "speed_km_per_s": 2.5, "lifetime_ps": 110, "percent_of_heat": 2.9}, {"branch": 3, "at": "q = (0, 1/17, 1/3)", "equivalent_wavevectors": 6, "frequency_cm-1": 29, "speed_km_per_s": 3.6, "lifetime_ps": 45, "percent_of_heat": 2.8}, {"branch": 4, "at": "q = (1/17, 1/17, 1/3)", "equivalent_wavevectors": 12, "frequency_cm-1": 44, "speed_km_per_s": 2.6, "lifetime_ps": 40, "percent_of_heat": 1.7}, {"branch": 1, "at": "q = (0, 1/17, 1/3)", "equivalent_wavevectors": 6, "frequency_cm-1": 19, "speed_km_per_s": 2.1, "lifetime_ps": 65, "percent_of_heat": 1.5}, {"branch": 2, "at": "q = (0, 1/17, 1/3)", "equivalent_wavevectors": 6, "frequency_cm-1": 20, "speed_km_per_s": 1.8, "lifetime_ps": 88, "percent_of_heat": 1.4}], "heat_capacity_weighted_anharmonic_linewidth_percent_of_frequency": 2.1, "cubic_forces_at_classical_thermal_displacements_percent_of_harmonic": 20, "four_phonon_percent_of_heat_carrying_phonons_scattering": 8, "tunnelling_percent_of_conductivity": 2}, "structure": {"cell": {"a": 3.881, "c": 16.001}, "sites": [["Mg", "2d", "1/3", "2/3", 0.0995], ["Ga", "2d", "1/3", "2/3", 0.6696], ["Se", "1a", 0, 0, 0], ["Se", "2d", "1/3", "2/3", 0.3978], ["Se", "2d", "1/3", "2/3", 0.8137]], "relaxed_in": "r²SCAN+rVV10", "starting_structure": "a calculated one, made by putting other elements into a structure from the Materials Project or the Crystallography Open Database and relaxing it with the learned potential PET-OMat"}, "ground_state": {"method": "r²SCAN+rVV10", "program": "dft", "energy_above_hull_meV_per_atom": 8, "magnetic_order": "none"}, "notes_on_the_results": {"notes": ["The conductivity would be 10% higher without four-phonon scattering, and 5% lower in the relaxation-time approximation.", "Our own correction for the longest sound waves, which phono3py's mesh samples poorly, gives 9% of the conductivity.", "The grains' walls are taken to scatter every phonon. The conductivity in grains includes 0.12 W/(m K) of tunnelling, which was calculated again with the walls' scattering added to the modes' widths. The values by axis within one grain include tunnelling.", "By the fitted force constants, the lowest optical mode at Γ is 33 cm⁻¹, moving the atoms mostly perpendicular to c, with 54% of its kinetic energy on Se (48% on Se2) and 45% on Ga; and the lowest mode of the waves that double the cell, at A, is 14 cm⁻¹, moving the atoms mostly perpendicular to c, with 70% of its kinetic energy on Se (32% on Se3 and 22% on Se2), 19% on Ga and 10% on Mg. Under 40 cm⁻¹ the fit can be off by tens of cm⁻¹, and can hide a weak instability. A mode can be low because its atoms are heavy, so these shares needn't show which atom is held most loosely.", "A separate calculation of its harmonic spectrum, by frozen waves, found no imaginary mode at its own wavevectors.", "The remaining notes are on the crystal's structure and ground state.", "At its size, the gap in r²SCAN+rVV10 is typically 20 to 40% too narrow, by our tests, and can be under half the real one."]}, "run_times": {"this_property": ["Drawing of randomly displaced supercells: 1 s on 4 vCPUs (AMD EPYC).", "r²SCAN+rVV10 single point, 86 runs: from 7 s (45 atoms, 5 k-points) to 59 s (45 atoms, 24 k-points) on 16 vCPUs, summing to 18 min.", "r²SCAN+rVV10 single point, 18 runs (27 atoms): from 19 s to 25 s (both of those: 9 k-points) on 4 vCPUs (AMD EPYC), summing to 6.6 min.", "r²SCAN DFPT permittivity and Born charges with their ground state (9 atoms, 144 k-points, 432-point k-mesh for the density and further k-points of its own for the field's response): 2.8 min on 4 vCPUs (Intel Xeon Platinum 8488C).", "phono3py and FourPhonon, phonon Boltzmann transport with three-phonon scattering and randomly sampled four-phonon processes, after a fit of force constants to given forces (9 atoms, 867 three-phonon q-points): 2.1 min on 16 vCPUs (AMD EPYC).", "Together these used 6.0 vCPU-hours."]}}